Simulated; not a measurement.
{"formula": "KZnSnTe3", "space_group": "P2_1/m", "property": "electric field gradients and quadrupole couplings", "method": {"name": "r²SCAN+rVV10", "program": "dft", "known_error": "In our tests on 74 crystals, 83 quadrupole couplings of various elements lay typically 10% from the measured ones, and within 25% four times in five, though small ones can be far off."}, "notes": ["The gradients are for atoms at rest. Vzz is the tensor's principal value of largest size. A coupling is the size of eQVzz/h, for the isotope's tabulated quadrupole moment Q (Stone, IAEA, INDC(NDS)-0833, 2021). A site's number counts its element's sites in the structure's order.", "Spin–orbit coupling is left out, which can move the gradients at and beside Sn and Te. In our tests it moved some heavy elements' by next to nothing, and Bi's in Bi₂Se₃ by over half."], "caution": "Some of these results are doubtful; see the notes after them.", "structure": {"cell": {"a": 9.765, "b": 4.216, "c": 10.155, "beta": 106.04}, "sites": [["K", "2e", 0.196, 0.25, 0.2461], ["Zn", "2e", 0.0771, 0.25, 0.6054], ["Sn", "2e", 0.6623, 0.25, 0.1231], ["Te", "2e", 0.1145, 0.25, 0.874], ["Te", "2e", 0.5396, 0.25, 0.8247], ["Te", "2e", 0.7941, 0.25, 0.4694]], "relaxed_in": "r²SCAN+rVV10", "starting_structure": "a calculated one from the Alexandria database"}, "values": {"sites": {"K": {"Vzz_1e21_V_per_m2": -0.49, "asymmetry": 0.95, "isotope": "39K", "quadrupole_coupling_size_MHz": 0.711, "highest_NQR_line_MHz": 0.406}, "Zn": {"Vzz_1e21_V_per_m2": -0.98, "asymmetry": 0.59, "Vzz_axis": "at 31° to its shortest bond (to Te)", "isotope": "67Zn", "quadrupole_coupling_size_MHz": 2.89, "highest_NQR_line_MHz": 0.818}, "Sn": {"Vzz_1e21_V_per_m2": 1.92, "asymmetry": 0.76}, "Te1": {"Vzz_1e21_V_per_m2": -8.17, "asymmetry": 0.68}, "Te2": {"Vzz_1e21_V_per_m2": -3.74, "asymmetry": 0.53}, "Te3": {"Vzz_1e21_V_per_m2": -12.4, "asymmetry": 0.47}}}, "ground_state": {"method": "r²SCAN+rVV10", "program": "dft", "energy_above_hull_meV_per_atom": 69, "magnetic_order": "none"}, "notes_on_the_results": {"notes": ["At K, Sn, Te1, Te2 and Te3, a coarser mesh of k-points may change the gradient by up to a quarter, or by 0.04 × 10²¹ V/m² where it is small.", "Where the asymmetry is near 1, Vzz's sign and axis say little."]}, "run_times": {"this_property": ["r²SCAN+rVV10 single point with electric field gradients, 2 runs (12 atoms): 15 s (240 k-points) and 16 s (480 k-points) on 16 vCPUs (AMD EPYC)."]}}